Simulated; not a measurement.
{"formula": "YHfAg4", "space_group": "P4/mmm", "property": "magnetic ground state among collinear orders", "method": {"name": "r²SCAN", "program": "dft", "known_error": "On metals with no moment on V to Ni or in an f shell in our tests, it told rightly whether a magnet has a net moment or is an antiferromagnet in 4 of 7, gave moments to 7 of 18 that have no magnetic order, and made weak magnets' moments several times too large. Its competing phases and elements may have used any of our builds. Put on one zero, their energies agreed within 0.13 meV per atom in nine of ten, but about one magnetic run in fifty ended in another state."}, "notes": ["The moments are spins alone, and a site's is that within a sphere whose radius is about 0.4 of its atom's shortest bond.", "The values with spin–orbit coupling rest on a further run, with no atom moved and the spins started along c. All the others leave it out."], "caution": "Some of these results are doubtful; see the notes after them.", "values": {"magnetic_order": "antiferromagnetic", "kind_of_order_is_decided_in_this_method": false, "net_moment_μB_per_formula_unit": 0.0, "site_moments_μB": {"Hf": [0.19, -0.19]}, "with_spin_orbit": {"sizes_of_spin_moments_μB": {"Hf": 0.17}}, "without_it_on_the_same_k_points": {"sizes_of_spin_moments_μB": {"Hf": 0.18}}, "list_of_orders": [{"order": "parallel spins", "energy_meV_per_magnetic_atom": 0}, {"order": "the ground state's order (spins opposed in all of the Hf–Hf pairs at 9.14 Å)", "energy_meV_per_magnetic_atom": 0.6}, {"order": "no moments", "energy_meV_per_magnetic_atom": 14.9}]}, "structure": {"cell": {"a": 3.598, "c": 9.138}, "sites": [["Y", "1a", 0, 0, 0], ["Hf", "1d", 0.5, 0.5, 0.5], ["Ag", "2g", 0, 0, 0.3382], ["Ag", "2h", 0.5, 0.5, 0.1827]], "relaxed_in": "r²SCAN", "starting_structure": "a calculated one from the Open Quantum Materials Database"}, "ground_state": {"method": "r²SCAN", "program": "dft", "energy_above_hull_meV_per_atom": 66}, "notes_on_the_results": {"notes": ["By their coarse meshes of k-points, the list's energies can be several meV off.", "The magnetic order is undecided, since the lowest states are too close to rank with confidence. One of them has a net moment of 0.4 μB per formula unit, and the values are for another. Spins are parallel out to 8.05 Å, and opposed in all of the Hf–Hf pairs at 9.14 Å and in all at 9.82 Å. The spins form alternating (001) layers, 9.1 Å apart. DFT often gives a metal weak moments that the real one lacks, so this one's may not be real.", "This is the lowest state found from seven collinear starts. The list's distances and energies, per Hf, are from rougher runs with fewer k-points, on the structure relaxed from parallel spins. With the full k-points, and relaxed only where that promised a gain, this state lies 1.1 meV per Hf below parallel spins. Relaxing this order promised next to no gain, so its structure is the one to which the parallel start relaxed."]}}